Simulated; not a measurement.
{"formula": "Rb2MgSnS4", "space_group": "I-4", "property": "spin–orbit splittings at the band edges", "method": {"name": "r²SCAN with spin–orbit coupling", "program": "dft", "known_error": "In our tests on 11 semiconductors with no atom heavier than tellurium, r²SCAN's split-off energies were typically 5% under the measured ones (in Carrier and Wei, arXiv:cond-mat/0403409), while its gaps are usually too narrow, and its spin splittings have had only one test against measurement (Sakano et al., arXiv:1205.3005)."}, "notes": ["The bands, and so the gap, were made self-consistent with spin–orbit coupling, with no atom moved.", "The remaining notes are on the crystal's structure and ground state.", "The gap in r²SCAN+rVV10 is typically 20 to 30% too narrow, by our tests."], "structure": {"cell": {"a": 7.365, "c": 8.517}, "sites": [["Rb", "2a", 0, 0, 0], ["Rb", "2c", 0, 0.5, 0.25], ["Mg", "2b", 0, 0, 0.5], ["Sn", "2d", 0, 0.5, 0.75], ["S", "8g", 0.1553, 0.2634, 0.6099]], "relaxed_in": "r²SCAN+rVV10", "starting_structure": "a calculated one from the Alexandria database"}, "values": {"r²SCAN_gap_without_the_coupling_eV": 3.04, "r²SCAN_gap_with_the_coupling_eV": 3.04, "valence_top_at": "Γ", "conduction_bottom_at": "Γ", "valence_spin_splitting_meV": 0, "valence_spin_splitting_coefficient_α_eV_Å": "under 0.05", "conduction_spin_splitting_meV": 0, "conduction_spin_splitting_coefficient_α_eV_Å": "under 0.05"}, "ground_state": {"method": "r²SCAN+rVV10", "program": "dft", "energy_above_hull_meV_per_atom": 24, "magnetic_order": "none"}, "notes_on_the_results": {"notes": ["Without the coupling, the valence edge at Γ has three levels within 282 meV. With it, the second pair of levels there lies 259 meV lower than the first, and the third 316 meV lower. The closest fit to one threefold level has a split-off energy of 79 meV. That doesn't count as a value, since unrelated levels can fit an energy so far under their spread by chance.", "Without the coupling, the conduction edge isn't a threefold level that lies clear of the other bands, so it gets no split-off energy.", "Spins at the valence edge: the band's two branches lie within 1 meV of each other. Near Γ they have no splitting that is linear in k, or one with a coefficient under 0.05 eV Å. The fit gives about 0.034, which is too small to be resolved here.", "Spins at the conduction edge: the band's two branches lie within 1 meV of each other. Near Γ they have no splitting that is linear in k, or one with a coefficient under 0.05 eV Å. The fit gives about 0.006, which is too small to be resolved here."]}, "run_times": {"this_property": ["r²SCAN single point, 2 runs (8 atoms): 8 s (45 k-points) and 14 s (192 k-points) on 4 vCPUs (Intel Xeon).", "r²SCAN single point with band energies, 2 runs (8 atoms, 45 k-points): 8 s (bands at 3 k-points) and 22 s (bands at 41 k-points) on 4 vCPUs (Intel Xeon).", "r²SCAN+SOC single point with band energies (8 atoms, 45 k-points, with a search for the band edges over many further k-points): 16 s on 16 vCPUs (Intel Xeon).", "Together these used 7.7 vCPU-minutes."]}}